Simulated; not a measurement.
{"material": "amorphous Al₀.₅P₀.₅O₁.₄₅N₀.₃₆ on InGaAs₂", "family": "amorphous insulators on silicon, germanium and other cubic channels", "design": {"channel": "InGaAs2", "host": "P", "guest": "Al", "share": 0.5, "nitrogen": 0.2}, "what": "one cell of amorphous Al₀.₅P₀.₅O₁.₄₅N₀.₃₆", "formula": "Al21N16O60P21", "method": "Quenched from the melt with the learned potential PET-MAD, which also gave the vibrations, and relaxed with its cell in r²SCAN (our DFT code). The gap with vibrations is from one snapshot, so its difference from the gap at rest is noisy. A gap is at Γ. It passes over one filled level for every 20 anions, and up to as many empty ones that are spread over fewer than ten atoms. The optical permittivity is from r²SCAN in VASP.", "check_against_measurements": {"summary": "This method failed its check, against internal photoemission from one group on 12 channels and photoemission from seven groups on silicon. Between channels, a change in the insulator's conduction edge over the channel's valence edge was 0.68 eV off (root mean square), where 0.5 was allowed and predicting no change gives 0.70. A change of insulator was 0.69 eV off for electrons, against 0.64, and 0.87 for holes, against 0.92. Without silica, both were about twice as far off as predicting no change. Against internal photoemission, the conduction edges of insulators other than silica lay 0.5 eV too low on silicon, on average, and 0.5 eV too high on germanium. Barriers for holes were 0.7 eV too high on average, and Al₂O₃'s and HfO₂'s on silicon 0.9 to 2.3 eV too high. Nine of the alloy channels weren't compared, SiGe among them. The channel's gap, which the barrier for electrons subtracts, is unchecked, as are the density, the permittivity and the bonds.", "properties": {}}, "caveats": ["By our own rule, a cell is partly crystallised if its cations' strongest Bragg peak is over half a perfect crystal's. Glassy ones have 0.15 to 0.4 of it, and some lie between.", "The hybrid's gaps of these glasses can miss those of real films by about 2 eV either way. Silica's is 9.9 eV against a measured 8.9 (Afanas'ev and Stesmans, 2000)."], "quench_ps": 13.8, "partly_crystallised": false, "density_g_cm3": 2.314, "optical_permittivity_zz": 2.342, "gap_ev": {"r2scan": 4.769, "hse06": 5.77, "dielectric_dependent_pbe0": 8.215, "dielectric_dependent_pbe0_with_vibrations": 7.768}, "cations": {"Al": {"anions_around": 4.095, "median_bond_angstrom": 1.792}, "P": {"anions_around": 4.0, "median_bond_angstrom": 1.547}}, "largest_force_left_ev_angstrom": 0.039, "structure_from_learned_potential": {"lattice_angstrom": [[11.961, 0.0, 0.0], [0.0, 11.961, 0.0], [0.0, 0.0, 11.961]], "sites_fractional": [["O", 0.5164, 0.8741, 0.9532], ["O", 0.9085, 0.1958, 0.9166], ["O", 0.7303, 0.5661, 0.3312], ["O", 0.9763, 0.4762, 0.4922], ["Al", 0.4238, 0.204, 0.3723], ["Al", 0.9053, 0.1801, 0.3571], ["Al", 0.0028, 0.9096, 0.8084], ["P", 0.7642, 0.5648, 0.2084], ["O", 0.6995, 0.2083, 0.8872], ["O", 0.7569, 0.784, 0.0161], ["O", 0.1804, 0.2348, 0.7135], ["P", 0.481, 0.6255, 0.4776], ["O", 0.3928, 0.091, 0.277], ["N", 0.7069, 0.4945, 0.6977], ["Al", 0.1999, 0.0948, 0.7471], ["P", 0.1536, 0.3511, 0.7501], ["Al", 0.2766, 0.5535, 0.352], ["O", 0.4084, 0.3388, 0.1415], ["O", 0.9413, 0.2635, 0.4784], ["Al", 0.8537, 0.3366, 0.166], ["O", 0.0896, 0.041, 0.8236], ["Al", 0.3009, 0.5697, 0.0934], ["O", 0.7928, 0.4155, 0.4756], ["Al", 0.8222, 0.9274, 0.3314], ["O", 0.2284, 0.0373, 0.6119], ["O", 0.6785, 0.9973, 0.992], ["Al", 0.6794, 0.7805, 0.5065], ["O", 0.3368, 0.1119, 0.8008], ["O", 0.8628, 0.0495, 0.3843], ["O", 0.9982, 0.3213, 0.1333], ["O", 0.9038, 0.9195, 0.6969], ["O", 0.9206, 0.8213, 0.3504], ["O", 0.2632, 0.4063, 0.8018], ["Al", 0.9564, 0.4496, 0.7999], ["O", 0.8567, 0.4799, 0.1885], ["O", 0.0829, 0.7906, 0.7739], ["N", 0.454, 0.5397, 0.0494], ["O", 0.3979, 0.6448, 0.5737], ["O", 0.7051, 0.2794, 0.6814], ["P", 0.3396, 0.0369, 0.5506], ["P", 0.8048, 0.2699, 0.924], ["P", 0.4505, 0.0928, 0.75], ["O", 0.7847, 0.3071, 0.0435], ["P", 0.2756, 0.5325, 0.8464], ["N", 0.0623, 0.7421, 0.2097], ["O", 0.5703, 0.2383, 0.3685], ["O", 0.6169, 0.3332, 0.1909], ["O", 0.7951, 0.9041, 0.1845], ["P", 0.4034, 0.8283, 0.89], ["N", 0.4096, 0.5563, 0.8281], ["P", 0.7755, 0.9289, 0.7016], ["Al", 0.6551, 0.1593, 0.7548], ["P", 0.4737, 0.6089, 0.9383], ["N", 0.7894, 0.2538, 0.2805], ["N", 0.2267, 0.6289, 0.7656], ["O", 0.2354, 0.879, 0.2498], ["O", 0.4253, 0.5629, 0.3821], ["O", 0.7277, 0.8838, 0.5917], ["P", 0.1922, 0.7555, 0.2335], ["Al", 0.372, 0.6704, 0.7146], ["O", 0.3716, 0.1496, 0.4998], ["P", 0.3026, 0.3531, 0.2133], ["O", 0.0641, 0.354, 0.84], ["P", 0.6706, 0.58, 0.6121], ["O", 0.0375, 0.1792, 0.2743], ["O", 0.2333, 0.531, 0.9662], ["N", 0.0035, 0.5878, 0.8059], ["O", 0.4307, 0.0081, 0.644], ["O", 0.4854, 0.0533, 0.048], ["P", 0.7536, 0.7911, 0.1413], ["O", 0.3295, 0.3083, 0.3314], ["N", 0.929, 0.9499, 0.9356], ["N", 0.5456, 0.7336, 0.4385], ["P", 0.0859, 0.6641, 0.7438], ["Al", 0.6075, 0.7596, 0.7959], ["O", 0.0768, 0.137, 0.0673], ["O", 0.2117, 0.4961, 0.4607], ["Al", 0.347, 0.9483, 0.3132], ["O", 0.6246, 0.6902, 0.662], ["O", 0.3959, 0.7177, 0.967], ["N", 0.267, 0.4807, 0.2149], ["O", 0.7443, 0.0541, 0.7056], ["O", 0.3059, 0.9009, 0.9006], ["Al", 0.7879, 0.9055, 0.9375], ["Al", 0.108, 0.5254, 0.548], ["P", 0.5577, 0.0003, 0.9564], ["Al", 0.5796, 0.8104, 0.31], ["Al", 0.9992, 0.0818, 0.9469], ["Al", 0.8427, 0.5518, 0.4296], ["O", 0.3426, 0.9464, 0.4612], ["O", 0.6995, 0.8608, 0.381], ["N", 0.896, 0.38, 0.6622], ["P", 0.7715, 0.3798, 0.7187], ["Al", 0.5082, 0.0455, 0.1923], ["O", 0.5728, 0.5389, 0.531], ["N", 0.834, 0.69, 0.1921], ["P", 0.0768, 0.2246, 0.1608], ["N", 0.7232, 0.8589, 0.8039], ["N", 0.8173, 0.3836, 0.8489], ["O", 0.258, 0.7046, 0.1349], ["O", 0.5133, 0.1904, 0.6988], ["O", 0.761, 0.6397, 0.5305], ["Al", 0.5376, 0.4394, 0.1296], ["O", 0.9511, 0.6204, 0.3552], ["O", 0.5886, 0.6494, 0.901], ["O", 0.6341, 0.7656, 0.1819], ["O", 0.1211, 0.4216, 0.6518], ["P", 0.656, 0.2366, 0.2681], ["O", 0.0849, 0.655, 0.6124], ["O", 0.6306, 0.1198, 0.2155], ["P", 0.9023, 0.3732, 0.5285], ["P", 0.9529, 0.7217, 0.2772], ["O", 0.4833, 0.9103, 0.2598], ["O", 0.6616, 0.5409, 0.137], ["O", 0.2035, 0.2707, 0.1667], ["O", 0.2324, 0.6942, 0.3399], ["N", 0.4519, 0.789, 0.7719], ["N", 0.5439, 0.049, 0.8335]]}, "structure_after_r2scan": {"lattice_angstrom": [[11.66, -0.249, 0.007], [-0.249, 12.077, -0.147], [0.007, -0.147, 12.242]], "sites_fractional": [["O", 0.5181, 0.8706, 0.9616], ["O", 0.9052, 0.1982, 0.9075], ["O", 0.7278, 0.5671, 0.3289], ["O", 0.9692, 0.4902, 0.4936], ["Al", 0.4274, 0.2042, 0.3704], ["Al", 0.9072, 0.1878, 0.3493], ["Al", 0.0029, 0.9096, 0.8107], ["P", 0.7679, 0.5681, 0.2101], ["O", 0.6918, 0.2133, 0.8915], ["O", 0.7503, 0.7882, 0.0257], ["O", 0.1751, 0.2406, 0.7055], ["P", 0.4757, 0.6244, 0.4824], ["O", 0.3951, 0.0861, 0.2812], ["N", 0.696, 0.4813, 0.6884], ["Al", 0.189, 0.1027, 0.7361], ["P", 0.1488, 0.3563, 0.7403], ["Al", 0.2739, 0.547, 0.3473], ["O", 0.4161, 0.3361, 0.1398], ["O", 0.943, 0.2781, 0.466], ["Al", 0.8609, 0.3467, 0.1607], ["O", 0.0825, 0.0473, 0.8173], ["Al", 0.3049, 0.5608, 0.0919], ["O", 0.7845, 0.4177, 0.4679], ["Al", 0.8297, 0.932, 0.3324], ["O", 0.2238, 0.0493, 0.6037], ["O", 0.6806, 0.0029, 0.9895], ["Al", 0.6846, 0.7771, 0.5105], ["O", 0.3211, 0.1033, 0.8048], ["O", 0.8595, 0.0595, 0.3822], ["O", 0.0093, 0.3289, 0.1371], ["O", 0.9032, 0.9214, 0.7007], ["O", 0.943, 0.8426, 0.331], ["O", 0.26, 0.4093, 0.7974], ["Al", 0.9502, 0.455, 0.7874], ["O", 0.8645, 0.4887, 0.1924], ["O", 0.0852, 0.794, 0.772], ["N", 0.4587, 0.5309, 0.0435], ["O", 0.3918, 0.6421, 0.578], ["O", 0.7011, 0.2656, 0.68], ["P", 0.3415, 0.0418, 0.551], ["P", 0.8052, 0.2758, 0.9182], ["P", 0.4399, 0.0877, 0.7606], ["O", 0.7997, 0.3241, 0.0333], ["P", 0.2737, 0.5327, 0.8486], ["N", 0.0695, 0.7258, 0.2077], ["O", 0.5754, 0.2472, 0.3577], ["O", 0.6274, 0.3336, 0.1798], ["O", 0.7873, 0.9071, 0.1921], ["P", 0.4033, 0.8187, 0.8995], ["N", 0.411, 0.5555, 0.829], ["P", 0.7722, 0.9268, 0.7105], ["Al", 0.6499, 0.1542, 0.7634], ["P", 0.479, 0.6039, 0.9392], ["N", 0.7981, 0.261, 0.2709], ["N", 0.2255, 0.6289, 0.7739], ["O", 0.2447, 0.8686, 0.2522], ["O", 0.4217, 0.5602, 0.387], ["O", 0.7191, 0.8794, 0.6032], ["P", 0.2018, 0.7446, 0.2344], ["Al", 0.3737, 0.6671, 0.7184], ["O", 0.3858, 0.1498, 0.4997], ["P", 0.3096, 0.349, 0.2114], ["O", 0.0553, 0.3614, 0.826], ["P", 0.6639, 0.5737, 0.6146], ["O", 0.0382, 0.1792, 0.2654], ["O", 0.2311, 0.5265, 0.9658], ["N", 0.9922, 0.5947, 0.7936], ["O", 0.424, 0.0095, 0.6485], ["O", 0.4835, 0.0467, 0.0556], ["P", 0.7491, 0.7919, 0.1482], ["O", 0.3346, 0.3053, 0.3261], ["N", 0.9305, 0.9495, 0.9366], ["N", 0.5449, 0.7331, 0.4466], ["P", 0.0872, 0.6685, 0.7421], ["Al", 0.6083, 0.7524, 0.7998], ["O", 0.0693, 0.1437, 0.0604], ["O", 0.2007, 0.4905, 0.4497], ["Al", 0.3519, 0.9458, 0.321], ["O", 0.6194, 0.6777, 0.6722], ["O", 0.4019, 0.7088, 0.9725], ["N", 0.2725, 0.4737, 0.2123], ["O", 0.7391, 0.049, 0.7179], ["O", 0.3023, 0.8842, 0.9151], ["Al", 0.7854, 0.9041, 0.9434], ["Al", 0.1101, 0.5299, 0.5461], ["P", 0.5544, 0.9981, 0.9618], ["Al", 0.5828, 0.8077, 0.3204], ["Al", 0.994, 0.0866, 0.9401], ["Al", 0.8371, 0.5572, 0.4305], ["O", 0.3421, 0.9485, 0.4648], ["O", 0.714, 0.8508, 0.3883], ["N", 0.8894, 0.3806, 0.651], ["P", 0.7644, 0.3725, 0.7105], ["Al", 0.511, 0.041, 0.1961], ["O", 0.5645, 0.5374, 0.5312], ["N", 0.8348, 0.696, 0.1953], ["P", 0.0779, 0.2265, 0.1562], ["N", 0.7234, 0.8555, 0.8105], ["N", 0.8137, 0.3817, 0.8368], ["O", 0.2712, 0.694, 0.14], ["O", 0.5051, 0.1885, 0.7176], ["O", 0.7573, 0.6379, 0.5359], ["Al", 0.5436, 0.4359, 0.1233], ["O", 0.9423, 0.6434, 0.3665], ["O", 0.5971, 0.6464, 0.9024], ["O", 0.6291, 0.7582, 0.1922], ["O", 0.1233, 0.4259, 0.6443], ["P", 0.6616, 0.2421, 0.2587], ["O", 0.0986, 0.6583, 0.6139], ["O", 0.6343, 0.1235, 0.2109], ["P", 0.8958, 0.3807, 0.5201], ["P", 0.9577, 0.7292, 0.2767], ["O", 0.4934, 0.9119, 0.273], ["O", 0.6663, 0.5414, 0.1355], ["O", 0.211, 0.2637, 0.1614], ["O", 0.2385, 0.6872, 0.339], ["N", 0.4525, 0.785, 0.7819], ["N", 0.5317, 0.0434, 0.8426]]}, "run_times": ["r²SCAN and HSE06 on the channel's crystal in our DFT code (8 atoms): 279 s on 16 vCPUs (AMD EPYC).", "melt, quench and vibrations of the glass with PET-MAD, 6 runs (118 atoms): 2,009 to 2,146 s each on 4 vCPUs (AMD EPYC).", "r²SCAN relaxation of the glass in our DFT code, 6 runs (118 atoms): 98 to 514 s each on 16 vCPUs (AMD EPYC, Intel Xeon).", "levels of the glass in our DFT code, once with HSE06 and twice with dielectric-dependent PBE0, 6 runs (118 atoms): 332 to 387 s each on 16 vCPUs (AMD EPYC, Intel Xeon).", "melt and quench of the insulator on the channel with PET-MAD, 10 runs (268 atoms): 627 to 3,423 s each on 16 vCPUs (AMD EPYC, Intel Xeon).", "r²SCAN relaxation of the stack in our DFT code, 10 runs (268 atoms): 294 to 1,040 s each on 16 vCPUs (AMD EPYC, Intel Xeon)."]}